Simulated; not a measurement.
{"formula": "Pd7SnSe2", "space_group": "I4/mmm", "property": "Bader charges", "method": {"name": "r²SCAN, with Bader's analysis of the density", "program": "our DFT code", "known_error": "In our tests on over 100 crystals, our DFT code's and VASP's mean charges of an element differed by 0.01 e in the median, and by about 0.3 e at most, in perchlorates, where our DFT code's match a calculation with all the electrons."}, "notes": ["Sites are numbered by element in the order of the structure's list, and are given only where an element's atoms differ by 0.05 e or more.", "A Bader charge is not an oxidation state: in a salt it's usually smaller, and in an alloy it also counts how the atoms share the space.", "Our own script averages the atoms' charges, and gives any maximum of the density on a bond between two like atoms of a non-metal or metalloid to those atoms.", "Electrons between the atoms, as in an electride, count as an atom's unless the density has a maximum there.", "The values leave out spin–orbit coupling."], "values": {"mean_charges_e": {"Pd": -0.07, "Sn": 0.87, "Se": -0.2}, "charges_of_unlike_sites_e": {"Pd1": -0.23, "Pd2": 0.09, "Pd3": -0.11}, "mean_basin_volumes_Å3": {"Pd": 17.2, "Sn": 15.8, "Se": 17.0}}, "structure": {"cell": {"a": 4.124, "c": 20.003}, "sites": [["Pd", "2a", 0, 0, 0], ["Pd", "4d", 0, 0.5, 0.25], ["Pd", "8g", 0, 0.5, 0.0952], ["Sn", "2b", 0, 0, 0.5], ["Se", "4e", 0, 0, 0.1721]], "relaxed_in": "r²SCAN", "starting_structure": "a calculated one from the Alexandria database"}, "ground_state": {"method": "r²SCAN", "program": "our DFT code", "energy_above_hull_meV_per_atom": 83, "magnetic_order": "none"}, "run_times": {"this_property": ["Our DFT code, r²SCAN single point with Bader charges (10 atoms, 576 k-points): 21 s on 4 vCPUs (AMD EPYC)."]}}